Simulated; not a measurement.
{"molecule": "MoF", "what": "The cross section and rate for the ionisation of molybdenum monofluoride by electrons, with its polarisability, in the gas", "formula": "FMo", "about": "Each species is calculated as one molecule in vacuum, in its lowest form found. Molecules are chosen to fill series, and some have never been made.", "series": ["The ions of MF, in the gas", "The ions of MoX, in the gas", "The ions of MoOₙF, in the gas", "The ions of Mo(NtBu)ₙF, in the gas", "The ions of MoCpₙF, in the gas", "The ions of MoHₙF, in the gas", "The ions of MoFₙ, in the gas", "The ions of MoFClₙ, in the gas"], "method": {"structure": "The lowest form found of the neutral, a sextet, from starts that the learned potential OrbMol-v2 proposed. It was relaxed in ωB97X-D3(BJ), in PySCF.", "cross_section": "The binary-encounter-Bethe (BEB) model of Kim and Rudd (Phys. Rev. A 50, 3954), a formula with no fitted constant, on the binding and kinetic energies of Hartree–Fock orbitals from PySCF 2.15.1. Those are in def2-TZVP. The level with the largest share (99%) of the orbital that ωB97X-D3(BJ)'s ion lacks is moved to ωB97M-V's vertical ionisation energy, as is any that lies above that, and the others keep Hartree–Fock's energies, which are often too deep. The rates depend strongly on those levels, so they're rougher than the peak. It's the total over all the ions that a collision gives, but leaves out excitation followed by autoionisation. Orbitals of like energies are listed together. Atoms beyond Ne have that basis uncontracted, and SBKJC core potentials, after Huo and Kim (Chem. Phys. Lett. 319, 576). Ionisation from those cores is left out.", "on_G₀W₀'s_levels": "The same sum, on ωB97X-D3(BJ)'s orbitals in that basis, with their binding energies from PySCF's G₀W₀ (density-fitted, by analytic continuation), and with no level moved. Each estimates a band of the photoelectron spectrum, without spin–orbit coupling, though beyond about 20 eV a real band often breaks up into satellites. Levels that DFT puts deeper than 40 eV only keep DFT's energies, and are marked so. A level's make-up is Löwdin's, in the free atoms' orbitals. Each spin has levels of its own, which only roughly stand for the ion's multiplets.", "dipole_and_polarisability": "ωB97M-V without its VV10 term, in PySCF, with all electrons in x2c-TZVPPall and diffuse functions. The polarisability is the electronic part alone, from the dipole in small static fields."}, "checks_against_measurements": ["On 1 measured peak cross section of a transition metal's compound, BEB on Hartree–Fock's levels is off by 0.30 Å² (2.0%), but that is too few to judge. BEB on G₀W₀'s levels is off by 9.7%.", "The rates, and the cross sections away from the peak, aren't checked.", "On 23 measured first photoelectron bands of transition metals' compounds (mostly closed shells), G₀W₀ is off by a mean of 0.25 eV (2.6%) and at most 0.7 eV, which passes the limit of 5% that was set beforehand. Their deeper levels aren't checked.", "On 16 measured polarisabilities (of hydrides, halides, three metallocenes and OsO4), ωB97M-V is off by a mean of 0.31 Å³ (3.6%), which passes the limit of 6% that was set beforehand, as do its trends. It had no case like this one, so this counts as unchecked."], "vertical_ionisation_energy_eV": {"ωB97M-V": 7.91, "PBE0-D3(BJ)": 8.11, "r²SCAN-D4": 8.31, "B2GP-PLYP-D3(BJ)": 7.95, "CCSD(T)": 8.05}, "Hartree–Fock_orbitals_[binding_eV,kinetic_eV,electrons]": [[7.8, 18.0, 1, "moved to the ionisation energy"], [10.6, 61.6, 2], [11.0, 52.7, 2], [15.1, 79.4, 2], [15.9, 78.3, 4], [39.5, 105.6, 2], [45.6, 51.3, 2], [47.2, 51.9, 1], [53.5, 49.5, 3], [78.2, 33.1, 1], [83.9, 32.3, 1], [712.8, 1013.4, 2]], "BEB_cross_section_Å²": {"8 eV": 0.0138, "10 eV": 0.342, "12 eV": 0.814, "15 eV": 1.61, "20 eV": 2.92, "30 eV": 4.57, "50 eV": 5.8, "70 eV": 6.15, "100 eV": 6.09, "200 eV": 5.07, "500 eV": 3.13, "1000 eV": 1.94}, "its_peak": {"eV": 80, "Å²": 6.17}, "BEB_rate_coefficient_for_Maxwellian_electrons_m³_per_s": {"kT = 2 eV": {"value": 4.2e-16, "with_the_methods'_highest_and_lowest_ionisation_energies": [3.4e-16, 4.2e-16]}, "kT = 3 eV": {"value": 2.4e-15, "with_the_methods'_highest_and_lowest_ionisation_energies": [2.1e-15, 2.4e-15]}, "kT = 5 eV": {"value": 1.2e-14, "with_the_methods'_highest_and_lowest_ionisation_energies": [1.1e-14, 1.2e-14]}, "kT = 10 eV": {"value": 5e-14, "with_the_methods'_highest_and_lowest_ionisation_energies": [4.8e-14, 5e-14]}}, "on_G₀W₀'s_levels": {"G₀W₀_levels_[binding_eV,kinetic_eV,electrons,make-up]": [[8.0, 23.2, 1, "63% Mo 5s, 29% Mo 4d"], [8.6, 60.1, 2, "82% Mo 4d"], [9.2, 51.7, 2, "99% Mo 4d"], [13.2, 79.4, 2, "93% F 2p"], [13.9, 78.7, 3, "86% F 2p"], [14.2, 81.2, 1, "84% F 2p"], [34.0, 107.8, 2, "92% F 2s"], [42.4, 50.8, 2, "100% Mo 4p", "DFT's"], [43.3, 50.3, 1, "96% Mo 4p", "DFT's"], [46.2, 49.9, 3, "99% Mo 4p", "DFT's"], [70.1, 33.2, 1, "100% Mo 4s", "DFT's"], [72.9, 32.9, 1, "100% Mo 4s", "DFT's"], [671.7, 1012.9, 2, "100% F 1s", "DFT's"]], "BEB_cross_section_Å²": {"10 eV": 0.525, "12 eV": 1.27, "15 eV": 2.34, "20 eV": 3.96, "30 eV": 5.83, "50 eV": 7.2, "70 eV": 7.55, "100 eV": 7.42, "200 eV": 6.09, "500 eV": 3.71, "1000 eV": 2.29}, "its_peak": {"eV": 76, "Å²": 7.57}, "BEB_rate_coefficient_for_Maxwellian_electrons_m³_per_s": {"kT = 2 eV": 6.1e-16, "kT = 3 eV": 3.5e-15, "kT = 5 eV": 1.6e-14, "kT = 10 eV": 6.6e-14}, "agreement": "Its first level, at 8.03 eV, is 1% above ωB97M-V's vertical ionisation energy without its spin–orbit shift. Its peak is 23% above that on Hartree–Fock's levels, and its rate at kT = 3 eV is 43% above theirs."}, "in_ωB97M-V": {"dipole_moment_D": 3.57, "mean_polarisability_Å³": 8.7}, "atoms_in_ωB97X-D3(BJ)_Å": "Mo 0.000 0.000 0.000; F -1.876 -0.072 -0.274", "run_times": ["ωB97X-D3(BJ) relaxations of a neutral species, with its vibrations, and its single points in four functionals and with spin–orbit coupling, and its ions at that structure, its Hartree–Fock orbitals and its dipole in small fields, in PySCF (2 atoms): 163 s on 4 vCPUs (AMD EPYC).", "ωB97X-D3(BJ) single points of a neutral and its cation, with the neutral's Hartree–Fock orbitals and G0W0 levels, in PySCF (2 atoms): 19 s on 4 vCPUs (Intel Xeon)."]}